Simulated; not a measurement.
{"formula": "NaCdCrCl6", "space_group": "P-31c", "property": "band gap", "method": {"name": "HSE06, without phonons or spin–orbit coupling", "program": "dft", "known_error": "In our tests on 44 magnetic insulators of 3d metals, HSE06 missed the measured gap, mostly an edge of absorption, by 0.7 eV on average, and was usually too wide."}, "notes": ["Whether the gap is direct is judged in the zone of the magnetic cell, which is twice as large as the crystal's primitive cell and folds its bands.", "Excitations within a partly filled d shell can absorb light far below this gap.", "The remaining notes are on the crystal's structure and ground state.", "r²SCAN+U+rVV10 can choose the wrong magnetic order, or give one to a crystal that really has none."], "values": {"band_gap_eV": 4.08, "gap_type": "direct", "least_direct_gap_eV": 4.08, "sizes_of_the_largest_moments_within_atomic_spheres_μB": {"Cr": 2.77}}, "structure": {"cell": {"a": 6.426, "c": 11.796}, "sites": [["Na", "2b", 0, 0, 0], ["Cd", "2c", "1/3", "2/3", 0.25], ["Cr", "2d", "2/3", "1/3", 0.25], ["Cl", "12i", 0.0306, 0.3727, 0.633]], "relaxed_in": "r²SCAN+U+rVV10 (U = 1 eV on Cr)", "starting_structure": "a calculated one from the Alexandria database"}, "ground_state": {"method": "r²SCAN+U+rVV10", "program": "dft", "energy_above_hull_meV_per_atom": 12, "band_gap_eV": 2.87, "magnetic_order": "antiferromagnetic"}, "run_times": {"this_property": ["HSE06 single point with band energies (36 atoms, 8 k-points, bands at 5 k-points, spin-polarised): 2.4 min on 32 vCPUs (Intel Xeon)."]}}